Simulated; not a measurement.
{"formula": "La2BiAsO6", "space_group": "Cmc2_1", "property": "lattice thermal conductivity", "of": {"temperature_K": 300}, "method": {"name": "harmonic phonons by finite displacements in r²SCAN", "program": "Our DFT code for the forces and phonopy 4.13 for the interpolation, with our own scripts for the force constants and sums", "known_error": "In our tests of r²SCAN, 11 of 136 crystals with a measured structure had an imaginary mode, and in 7 crystals whose lowest mode was at 20i to 73i cm⁻¹, VASP's lay within 9 cm⁻¹ of it."}, "notes": ["Wavevectors q are in the reciprocal axes of the conventional cell. After ≡ comes the shortest equivalent one.", "The vibrations are calculated without spin–orbit coupling, which can shift them with such heavy atoms.", "The remaining notes are on the crystal's structure and ground state.", "With spin–orbit coupling a gap in r²SCAN is usually too narrow, so it needn't be nearer the real one than the gap without."], "values": {"conductivity_W_per_m_K": null}, "structure": {"cell": {"a": 9.346, "b": 11.595, "c": 6.22}, "sites": [["La", "8b", 0.2, 0.1126, 0], ["Bi", "4a", 0, 0.4023, 0.004], ["As", "4a", 0, 0.17, 0.4378], ["O", "4a", 0, 0.0457, 0.2578], ["O", "4a", 0, 0.2281, 0.8979], ["O", "8b", 0.1458, 0.2492, 0.3253], ["O", "8b", 0.1681, 0.4697, 0.7921]], "relaxed_in": "r²SCAN", "starting_structure": "a calculated one from the Open Quantum Materials Database"}, "ground_state": {"method": "r²SCAN", "program": "our DFT code", "energy_above_hull_meV_per_atom": 114, "magnetic_order": "none"}, "notes_on_the_results": {"notes": ["No conductivity was calculated, since the Boltzmann equation needs every phonon to be real.", "There are imaginary modes at 3 of the 6 wavevectors that were calculated. The lowest calculated mode is 67i cm⁻¹ at the zone-boundary point q = (1, 0, 0) ≡ (0, 1, 0). It has 37% of its kinetic energy on As, 34% on La and 27% on O. O moves furthest. So the crystal would distort at 0 K, unless zero-point motion prevents it. Heat can make such a structure stable, which harmonic phonons can't show.", "The remaining notes are on the crystal's structure and ground state.", "Without spin–orbit coupling, a wide gap in r²SCAN of an oxide of Bi is typically within about 10% of the measured edge of absorption."]}, "run_times": {"this_property": ["Our DFT code, r²SCAN single point (20 atoms, 64 k-points): 34 s on 4 vCPUs (Intel Xeon).", "Our DFT code, r²SCAN single point, 145 runs: from 10 s (20 atoms, 64 k-points) to 2.7 min (40 atoms, 32 k-points) on 16 vCPUs, summing to 1.7 h.", "Our DFT code, r²SCAN DFPT permittivity and Born charges with their ground state (20 atoms, 48 k-points, further k-points of its own for the field's response): 23 s on 16 vCPUs (Intel Xeon).", "phonopy, phonon spectrum and thermal properties from given force constants (20 atoms): 4 s on 4 vCPUs (AMD EPYC).", "phonopy, phonon density of states from given force constants (20 atoms): 2 s on 4 vCPUs (AMD EPYC).", "Together these used 28 vCPU-hours."]}}